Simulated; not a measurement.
{"formula": "C21H23NO5S", "space_group": "P1", "property": "orbital make-up of the electronic states", "method": {"name": "r²SCAN+rVV10, with Löwdin's projections of the states", "program": "our DFT code", "known_error": "In our tests on 61 crystals, our DFT code and VASP agreed within 0.05 eV on a centre and 1 point on a share nine times in ten, but another choice of orbitals often changes a share by 10 to 60% of itself, and typically moves a centre by 0.1 eV, or by 0.3 for an early metal's d and 0.7 for a metal's p."}, "notes": ["Our DFT code projects the states on free atoms' orbitals, made orthogonal by Löwdin's method, and our own script averages over energy, so counts and shares are approximate.", "A shell's centre is the mean energy of the middle 80% of its filled states, over all its element's atoms, and its marks are the means around their 10% and 90% points. Its count includes its share of the bonds, so a formally empty shell has one too.", "Energies are from the valence-band top, and states are counted down to −12 eV. A shell may have gaps between its marks, so its centre is a mean and needn't be a level. Weight in a distant band can pull a mark far out, and the centre too.", "The shares of the highest filled and the lowest empty state are means over any states that are degenerate with them. Those within 0.3 eV can differ, since a flatter band nearby can outweigh that state.", "The rest of the states lies in shells that aren't named, such as most elements' outer s, or in no orbital, as between the atoms.", "The remaining notes are on the crystal's structure and ground state.", "In a crystal of molecules, the gap in r²SCAN+rVV10 was typically 35 to 45% narrower than by G₀W₀ in our tests."], "caution": "Some of these results are doubtful; see the notes after them.", "values": {"filled_shells": {"C 2p": {"electrons_per_atom": 2.8, "centre_eV": -4.3, "lower_mark_eV": -8.9, "upper_mark_eV": -0.8}, "H 1s": {"electrons_per_atom": 0.7, "centre_eV": -5.04, "lower_mark_eV": -10.6, "upper_mark_eV": -2.4}, "O 2p": {"electrons_per_atom": 4.5, "centre_eV": -3.5, "lower_mark_eV": -7.6, "upper_mark_eV": -0.5}, "N 2p": {"electrons_per_atom": 3.5, "centre_eV": -4.9, "lower_mark_eV": -9.2, "upper_mark_eV": -0.5}, "S 3p": {"electrons_per_atom": 3.9, "centre_eV": -2.33, "lower_mark_eV": -6.8, "upper_mark_eV": -0.2}}, "shares_within_0.3_eV_of_the_valence_band_top_percent": {"C 2p": 48, "O 2p": 30, "S 3p": 15, "N 2p": 4, "H 1s": 1, "the rest": 3}, "shares_within_0.3_eV_of_the_conduction_band_bottom_percent": {"C 2p": 72, "O 2p": 23, "the rest": 4}, "shares_of_the_highest_filled_state_percent": {"C 2p": 52, "O 2p": 34, "S 3p": 10, "N 2p": 1, "H 1s": 1, "the rest": 2}, "shares_of_the_lowest_empty_state_percent": {"C 2p": 73, "O 2p": 21, "the rest": 4}}, "structure": {"cell": {"a": 5.555, "b": 9.384, "c": 10.768, "alpha": 112.1, "beta": 97.53, "gamma": 104.64}, "sites": [["C", "1a", 0, 0, 0], ["C", "1a", 0.0095, 0.7587, 0.7593], ["C", "1a", 0.0002, 0.3363, 0.741], ["C", "1a", 0.0752, 0.7058, 0.532], ["C", "1a", 0.0936, 0.2794, 0.1884], ["C", "1a", 0.0934, 0.1037, 0.1569], ["C", "1a", 0.1742, 0.7744, 0.6746], ["C", "1a", 0.2661, 0.5417, 0.1777], ["C", "1a", 0.275, 0.3837, 0.1438], ["C", "1a", 0.4284, 0.6469, 0.1393], ["C", "1a", 0.451, 0.3327, 0.0705], ["C", "1a", 0.5086, 0.1264, 0.4174], ["C", "1a", 0.5544, 0.1564, 0.705], ["C", "1a", 0.6031, 0.595, 0.0665], ["C", "1a", 0.6149, 0.4392, 0.0333], ["C", "1a", 0.6509, 0.6042, 0.5595], ["C", "1a", 0.7478, 0.6726, 0.7023], ["C", "1a", 0.7785, 0.1852, 0.6409], ["C", "1a", 0.8139, 0.6214, 0.4746], ["C", "1a", 0.864, 0.0369, 0.5868], ["C", "1a", 0.9121, 0.0283, 0.2262], ["H", "1a", 0.0797, 0.3168, 0.8293], ["H", "1a", 0.1522, 0.3626, 0.6901], ["H", "1a", 0.1286, 0.5794, 0.2339], ["H", "1a", 0.2028, 0.7216, 0.4667], ["H", "1a", 0.3772, 0.8416, 0.7207], ["H", "1a", 0.4194, 0.7687, 0.1675], ["H", "1a", 0.3955, 0.0494, 0.6324], ["H", "1a", 0.4649, 0.2123, 0.0445], ["H", "1a", 0.4476, 0.5365, 0.5145], ["H", "1a", 0.4885, 0.2618, 0.7372], ["H", "1a", 0.6345, 0.2858, 0.3365], ["H", "1a", 0.6167, 0.1369, 0.7959], ["H", "1a", 0.6217, 0.6597, 0.769], ["H", "1a", 0.7322, 0.6761, 0.0359], ["H", "1a", 0.7541, 0.4008, 0.9789], ["H", "1a", 0.7046, 0.9293, 0.5147], ["H", "1a", 0.714, 0.0094, 0.1789], ["H", "1a", 0.7375, 0.5689, 0.3633], ["H", "1a", 0.9366, 0.9136, 0.2167], ["H", "1a", 0.9376, 0.0142, 0.6742], ["H", "1a", 0.9353, 0.4419, 0.7785], ["H", "1a", 0.9592, 0.1106, 0.3358], ["H", "1a", 1.0171, 0.0564, 0.5349], ["O", "1a", 0.3472, 0.0998, 0.196], ["O", "1a", 0.3795, 0.9891, 0.3917], ["O", "1a", 0.704, 0.2297, 0.5265], ["O", "1a", 0.8346, 0.0187, 0.929], ["O", "1a", 0.9405, 0.3283, 0.2493], ["N", "1a", 0.4676, 0.2083, 0.3357], ["S", "1a", 0.1481, 0.8474, 0.9397]], "relaxed_in": "r²SCAN+rVV10", "starting_structure": "a measured one from the Crystallography Open Database"}, "ground_state": {"method": "r²SCAN+rVV10", "program": "our DFT code", "energy_above_hull_meV_per_atom": 218, "magnetic_order": "none"}, "notes_on_the_results": {"notes": ["What a shell has below the lowest energy that is counted, as in the 2s bands of N, O and F, is left out, so its count can be short. That limit may run through a band here, so the marks and centres of H 1s may depend on it."]}, "run_times": {"this_property": ["Our DFT code, r²SCAN+rVV10 single point with density of states (51 atoms, 45 k-points, 462-point k-mesh for the density of states): 3.4 min on 16 vCPUs (AMD EPYC)."]}}